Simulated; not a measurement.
{"defect": "interstitial Na", "place": "1.6 Å into the amorphous SiO₂ from interface 2, Si₃N₄ under SiO₂", "stack": "SiO₂ on Si₃N₄", "series": ["interstitial Na in a stack of SiO₂ on Si₃N₄, by its depth at interface 2, Si₃N₄ under SiO₂"], "model": "The clean cell has 264 atoms and is 11.3 × 11.3 Å in the plane. It repeats 14 Å of amorphous Si₃N₄ and 12 Å of amorphous SiO₂, with no vacuum. The two glasses are one small, fully bonded network, of about 2.8 g/cm³ in the nitride and 2.3 in the oxide. 7% of the nitride's atoms are H, which its band edges and permittivity leave out. The cell is one of 48 networks that were annealed by switching bonds under a model of springs, with 11 H atoms on chosen sorts of site. The learned potential PET-MAD relaxed the lowest, and r²SCAN chose among eight for a low energy, a clean gap and a usual density. The cell was aged until 47 anneals and pushes with PET-MAD proposed nothing that r²SCAN put 0.01 eV lower. r²SCAN then relaxed its atoms and its period. A real interface has many local structures, and this is only one.", "method": "Plane-wave PAW DFT in our DFT code, with waves that fade out about a cutoff of 510 eV and end at 561, the one k-point (¼, ¼, ¼) and 0.01 eV of Gaussian smearing. The meta-GGA r²SCAN and the screened hybrid HSE06 each relaxed all the atoms, at a fixed lattice. The learned potential PET-MAD, which knows no charge, relaxed 76 starts near this site and proposed 22 forms. Rough neutral single points, and then the relaxed states' orbitals, suggested which charges could be stable with the Fermi level between about -1.6 and 5.1 eV on HSE06's scale below. No charge past ±4 was tried, nor past ±2 in a cell that differs from the clean one only by an O atom or an added H. r²SCAN relaxed the likeliest forms, and some that were built by rule, with the charge +1 or 0. In each charge that it held, it also relaxed any new form among the lowest two that another learned potential found from those forms and 32 or more distortions. That search had two rounds, whose starts and forms are counted together, repeats included. The second had more and other distortions, and handed up to twice as many forms to r²SCAN. HSE06 relaxed the lowest of them and further starts, with the charge +1 or 0. Each charge's lowest state was then solved again, in every functional, with a free spin and a search for lower electronic states. A charge counts only if it stays at the defect. Its periodic images are removed by this study's own solution of Komsa and Pasquarello's model, with a Gaussian charge and a fitted dipole between layers of calculated permittivity, lined up at the far atoms. As a check, HSE06 relaxed each state again in a cell of twice the area, without that search. A layer's band edges are calculated apart, in the same functional on a k-mesh, and lined up by the potential at its inner atoms. They are the bulk material's, and lack a thin layer's confinement, though a monolayer's are those of the lone sheet. A crystal's have r²SCAN's shift from spin–orbit coupling, which nothing else has, and a glass's lie in the tails of its bands. No energy has vibrations or temperature.", "known_errors": "Against 10 measured levels of dangling bonds at Si and SiC under SiO₂, HSE06 was 0.58 eV off on average (28% of the gap). That failed our check, as it did no better between like cases than predicting no change. On Si its +1/0 levels were on average 0.31 eV too low (28%), and its 0/−1 levels 0.13 eV too high (12%). On SiC those of a C adatom over a second-layer C, which may not be the measured centre, were 2.01 eV too high (62%). Against 46 measured levels of main-group defects in bulk crystals, placed in the middle of such stacks' channels, HSE06 gave a value for 43, and was 0.13 eV off on average (7% of the gap). That missed our marks, but beat predicting no change between like cases. Against 24 measured levels of transition metals placed likewise, HSE06 was 0.18 eV off on average (13% of the gap). That passed our check. Against 9 measured levels in insulators, which are less surely assigned, HSE06 gave a value for 7, and was 0.54 eV off on average (8% of the insulator's calculated gap), mostly too low. That missed our marks, but beat predicting no change between like cases. Against 36 measured valence offsets at insulators, HSE06 was 0.73 eV off on average (36% of their size), mostly too low. That missed our marks, but beat predicting no change between like cases. HSE06's isotropic hyperfine couplings were a median of 22% from 9 measured ones. That missed our marks, but beat predicting no change between like cases. This stack's HSE06 barrier for holes from amorphous Si₃N₄ into amorphous SiO₂, as a mean over its interfaces, is 0.28 eV (11%) under one laboratory's measurement. At the nitride's K centre (a dangling bond on Si with three N behind it), HSE06 had the neutral's spin on that Si, as measured, at 6 of 6 sites, and the measured negative U at 2 of 6 sites (with no value at 1). The mean of its two levels was 1.22 eV too low (27% of the gap). This is no independent check. A 4×4 k-mesh moved r²SCAN's formation energies of seven defects by up to 0.03 eV (about 1%) in a stack on Si that is 12 Å wide, and a Si vacancy's by 0.18 eV (about 5%) in one of 11 Å. The search for forms had one round unless the method says two, and it can miss a lower one, above all in a glass. After one round, a harder search put some charge over 0.1 eV lower in r²SCAN in 18 of 70 random defects, by 0.55 eV on average (19% of those formation energies) and up to 1.3. After two, a third round did so in 8 of 50 others, by 0.47 eV on average (23% of those formation energies) and up to 1.0. A state with fewer than two unpaired electrons had our DFT code's light search for lower electronic states, and its standard one lowered none of 180 such states. In 139 defects, VASP's r²SCAN levels on the same structures differed by 0.02 eV on average (0.8% of the first layer's HSE06 gap).", "notes": ["None of the other charges that were tried gave HSE06 a deep level in that range. This cell can't show a shallow level.", "The defect may have further levels in its own layer's wider gap, since a charge whose orbital lies in the bands of amorphous Si₃N₄ can't be kept on it here."], "conventions": "Edges, levels and orbitals count from each functional's own valence edge of amorphous Si₃N₄, where that layer comes nearest to the defect. A formation energy has the Fermi level there, and exchanges atoms with bcc Na. A solid element has its r²SCAN structure, a dense k-mesh, and no spin unless it's Cr, Mn, Fe, Co or Ni. A hybrid's energy for a metal is a doubtful zero, as the program often warned there of an unstable state, and its search lowered Co and Ni by 0.1 to 0.3 eV an atom. Atoms keep their numbers in the clean stack. The near atoms' places count from the defect's centre, with z across the layers. Each is at its periodic image nearest that, so a bond may cross the cell's edge. An IAO charge is an atom's charge in our DFT code's intrinsic atomic orbitals.", "band_edges_eV": {"HSE06": {"amorphous Si₃N₄": {"valence": 0.0, "conduction": 4.44}, "amorphous SiO₂": {"valence": -2.34, "conduction": 5.13}}, "HISS": {"amorphous Si₃N₄": {"valence": 0.0, "conduction": 5.27}, "amorphous SiO₂": {"valence": -2.55, "conduction": 5.99}}, "TASK": {"amorphous Si₃N₄": {"valence": 0.0, "conduction": 4.51}, "amorphous SiO₂": {"valence": -2.29, "conduction": 6.2}}, "r²SCAN": {"amorphous Si₃N₄": {"valence": 0.0, "conduction": 3.55}, "amorphous SiO₂": {"valence": -2.11, "conduction": 4.25}}}, "lowest held charges as the Fermi level rises through the gap of amorphous Si₃N₄": {"HSE06": ["+1"], "HISS": ["+1"], "TASK": ["+1"], "r²SCAN": ["+1"]}, "charge_states": [{"charge": "+1", "formation_energy_eV": {"HSE06": -3.27, "HISS": -3.86, "r²SCAN": -2.8}, "in_HSE06": {"net_spin_moment_mu_B": 0, "atoms": [{"atom": "Na265", "bonds_angstrom": {"O192": 2.384, "O204": 2.438, "O198": 2.464}, "bond_angles_degrees": [85.7, 93.6, 114.8], "iao_charge": 0.87}], "new_bonds_angstrom": {"O192–Na265": 2.38, "O198–Na265": 2.46, "O204–Na265": 2.44}, "largest_move_of_a_host_atom_angstrom": {"within 5 Å": 0.11, "beyond": 0.05}, "included_correction_for_periodic_images_eV": 0.21, "near_atoms_angstrom": {"Na265": [0.0, 0.0, 0.0], "O192": [-1.78, 0.88, 1.32], "O204": [-1.09, 1.1, -1.88], "O198": [1.72, 1.35, 1.13], "O223": [-2.45, -0.86, -1.0], "Si160": [-2.05, -0.13, -2.37], "Si119": [1.0, 1.5, 2.66], "N17": [-0.05, 0.2, 3.24], "Si112": [-1.67, 0.53, 2.89], "Si153": [-2.64, 2.16, 0.75], "O261": [-0.13, 2.61, 2.33], "O238": [-1.49, 3.17, 0.16], "Si104": [-0.31, 2.24, -2.79], "O244": [-1.27, -1.29, -3.18], "O191": [0.62, 3.14, -1.85], "Si130": [3.16, 1.99, 0.58], "Si137": [-3.77, -0.42, -0.17]}}, "change of HSE06's formation energy in a cell of twice the area, eV": 0.0}], "charges_tried_and_not_held": {"HSE06": {"0": "the charge or a change of bonds went elsewhere in the stack"}, "r²SCAN": {"0": "the charge or a change of bonds went elsewhere in the stack"}}, "agreement_of_the_functionals": {"formation_energies_of_one_sign": "1 of 1"}, "run_times": ["r²SCAN relaxation in our DFT code (264 atoms): 37 s on 16 vCPUs (AMD EPYC).", "search of the defect's forms with the learned potential PET-MAD, 2 runs (265 atoms): 601 to 769 s each on 16 vCPUs (AMD EPYC).", "r²SCAN single point with a search for lower states in our DFT code (264 atoms): 89 s on 16 vCPUs (AMD EPYC).", "r²SCAN rough single points on the proposed forms in our DFT code, 3 runs (265 atoms): 91 to 128 s each on 16 vCPUs (AMD EPYC 9755, Intel Xeon 6975P-C).", "r²SCAN relaxation in our DFT code, 8 runs (265 atoms): 10 to 28 s each on one H100.", "relaxations with a learned potential, and not DFT, 2 runs (265 atoms): 10 to 17 s each on one shared H100.", "r²SCAN single point with a search for lower states in our DFT code (265 atoms): 11 s on one H100.", "HSE06 relaxation in our DFT code (264 atoms): 22 s on one H200.", "HSE06 single point with a search for lower states in our DFT code (264 atoms): 29 s on one H200.", "HSE06 relaxation in our DFT code, 3 runs (265 to 529 atoms): 16 to 54 s each on one H100.", "HSE06 single point with a search for lower states in our DFT code (265 atoms): 29 s on one H100.", "HISS single point with a search for lower states in our DFT code (265 atoms): 43 s on one H100.", "HISS single point with a search for lower states in our DFT code (264 atoms): 62 s on one H200.", "TASK single point with a search for lower states in our DFT code (265 atoms): 11 s on one H100.", "TASK single point with a search for lower states in our DFT code (264 atoms): 92 s on 16 vCPUs (AMD EPYC).", "HSE06 relaxation in our DFT code (528 atoms): 490 s on 60 vCPUs (Intel Xeon)."]}